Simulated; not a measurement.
{"formula": "CaBiO3", "space_group": "R3", "property": "effective masses", "method": {"name": "r²SCAN without spin–orbit coupling or phonons, as the bare bands' conductivity masses, averaged over each edge's carriers at 300 K", "program": "The DFT code and BoltzTraP2 26.3.1"}, "notes": ["A carrier's mass is the harmonic mean over directions.", "The distance to the next band is the least at one k-point, among the states within 0.1 eV of the edge.", "Spin–orbit coupling on its heavy atoms can change the masses markedly.", "Coordinates of k are in the reciprocal axes of the conventional cell.", "The remaining notes are on the crystal's structure and ground state.", "The gap in r²SCAN is typically 20 to 30% too narrow, by our tests."], "caution": "Some of these results are doubtful; see the notes after them.", "structure": {"cell": {"a": 5.881, "c": 14.836}, "sites": [["Ca", "3a", 0, 0, 0], ["Ca", "3a", 0, 0, 0.2218], ["Bi", "3a", 0, 0, 0.5028], ["Bi", "3a", 0, 0, 0.7159], ["O", "9b", 0.0677, 0.3403, 0.7813], ["O", "9b", 0.0711, 0.6801, 0.2821]], "relaxed_in": "r²SCAN", "starting_structure": "a calculated one from the Open Quantum Materials Database"}, "values": {"electron_mass_mₑ": 8.1, "electron_masses_by_direction_mₑ": {"in the ab plane": 8.5, "along c": 7.5}, "electron_density_of_states_mass_mₑ": 15, "effective_density_of_conduction_states_at_300_K_per_cm3": 1.5e+21, "conduction_bottom_at": "zone-boundary point k = (0, 0.5, 1)", "distance_to_the_next_conduction_band_eV": 2.07, "hole_mass_mₑ": 2.6, "hole_masses_by_direction_mₑ": {"in the ab plane": 2.9, "along c": 2.1}, "hole_density_of_states_mass_mₑ": 7.3, "effective_density_of_valence_states_at_300_K_per_cm3": 4.9e+20, "valence_top_at": "near k = (0.1, 0.14, 1.48)", "distance_to_the_next_valence_band_eV": 0.86}, "ground_state": {"method": "r²SCAN", "program": "dft", "energy_above_hull_meV_per_atom": 0, "magnetic_order": "none"}, "notes_on_the_results": {"on_the_method": {"known_error": "We have no test on bands as narrow as its electrons', whose masses depend strongly on the functional, and whose real carriers often hop as small polarons, while in our tests the holes' masses of nine semiconductors were 13% off HSE06's."}}, "run_times": {"this_property": ["r²SCAN single point with band energies, 2 runs (10 atoms, 4×4×4 k-mesh): 7 s (bands at 1 k-point) and 16 s (bands at 60 k-points) on 4 vCPUs (AMD EPYC).", "r²SCAN single point with band energies, 4 runs (10 atoms, 4×4×4 k-mesh): from 10 s (bands at 264 k-points) to 21 s (bands at 320 k-points) on 16 vCPUs (AMD EPYC), summing to 61 s.", "BoltzTraP2, band interpolation and Boltzmann transport (10 atoms, 2 bands, 562 irreducible k-points): 7 s on 4 vCPUs (AMD EPYC).", "Together these used 18 vCPU-minutes."]}}